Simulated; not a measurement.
{"formula": "CaZr4(PO4)6", "space_group": "R-3", "property": "Raman spectrum", "method": {"name": "harmonic modes at Γ, from force constants, Born charges and Raman tensors by perturbation theory in r²SCAN, with Placzek's formula for a powder's areas at 532 nm and 300 K, off resonance", "program": "The DFT code, with our own scripts for the modes, their symmetries and their areas", "known_error": "In our tests on 40 insulators, half of 110 measured Raman lines were met within 1.4%, and nine in ten within 7%; the line of largest area was the one that is measured strongest in 8 of 10 crystals (whose spectra we took from memory), and no efficiency was set against a measured one."}, "notes": ["Strongest means of largest area. Widths aren't calculated, and a narrow line may stand taller.", "Only a few kinds of bond are examined in naming a mode's motion, so it may also stretch others.", "The remaining notes are on the crystal's structure and ground state.", "The gap in r²SCAN is typically 20 to 30% too narrow, by our tests."], "caution": "Some of these results are doubtful; see the notes after them.", "structure": {"cell": {"a": 8.857, "c": 22.641}, "sites": [["Ca", "3a", 0, 0, 0], ["Zr", "6c", 0, 0, 0.1485], ["Zr", "6c", 0, 0, 0.3613], ["P", "18f", 0.0109, 0.293, 0.7469], ["O", "18f", 0.0086, 0.1964, 0.8036], ["O", "18f", 0.0131, 0.8302, 0.917], ["O", "18f", 0.0406, 0.2132, 0.4096], ["O", "18f", 0.042, 0.2088, 0.6932]], "relaxed_in": "r²SCAN", "starting_structure": "a calculated one from the Materials Project"}, "values": {"lines_allowed_by_symmetry": 34, "strongest_line_cm-1": 1012, "strongest_line_percent_of_area": 11, "strongest_line_efficiency_1e-9_per_cm_per_sr": 37, "total_efficiency_1e-9_per_cm_per_sr": 320, "lines": [{"frequency_cm-1": 61, "symmetry": "Eg", "area_percent_of_strongest": 18, "kinetic_energy_and_motion": "O 87%; turns PO₄ groups"}, {"frequency_cm-1": 78, "symmetry": "Ag", "area_percent_of_strongest": 30, "kinetic_energy_and_motion": "O 95%; turns PO₄ groups"}, {"frequency_cm-1": 118, "symmetry": "Ag", "area_percent_of_strongest": 13, "kinetic_energy_and_motion": "Zr 44%, O 40%, P 16%"}, {"frequency_cm-1": 119, "symmetry": "Eg", "area_percent_of_strongest": 12, "kinetic_energy_and_motion": "O 43%, Zr 40%, P 18%"}, {"frequency_cm-1": 130, "symmetry": "Eg", "area_percent_of_strongest": 7, "kinetic_energy_and_motion": "O 70%, Zr 17%"}, {"frequency_cm-1": 158, "symmetry": "Ag", "area_percent_of_strongest": 29, "kinetic_energy_and_motion": "O 88%; turns PO₄ groups"}, {"frequency_cm-1": 160, "symmetry": "Ag", "area_percent_of_strongest": 17, "kinetic_energy_and_motion": "Zr 42%, O 38%, P 19%"}, {"frequency_cm-1": 170, "symmetry": "Eg", "area_percent_of_strongest": 8, "kinetic_energy_and_motion": "O 56%, Zr 29%, P 15%"}, {"frequency_cm-1": 207, "symmetry": "Eg", "area_percent_of_strongest": 44, "kinetic_energy_and_motion": "O 82%; turns PO₄ groups"}, {"frequency_cm-1": 227, "symmetry": "Ag", "area_percent_of_strongest": 5, "kinetic_energy_and_motion": "O 59%, Zr 34%"}, {"frequency_cm-1": 234, "symmetry": "Ag", "area_percent_of_strongest": 15, "kinetic_energy_and_motion": "O 66%, Zr 26%"}, {"frequency_cm-1": 260, "symmetry": "Eg", "area_percent_of_strongest": 51, "kinetic_energy_and_motion": "O 81%"}, {"frequency_cm-1": 285, "symmetry": "Ag", "area_percent_of_strongest": 40, "kinetic_energy_and_motion": "O 62%, Zr 32%"}, {"frequency_cm-1": 292, "symmetry": "Eg", "area_percent_of_strongest": 21, "kinetic_energy_and_motion": "Zr 48%, O 46%"}, {"frequency_cm-1": 326, "symmetry": "Eg", "area_percent_of_strongest": 47, "kinetic_energy_and_motion": "O 72%, Zr 21%"}, {"frequency_cm-1": 364, "symmetry": "Ag", "area_percent_of_strongest": "<1", "kinetic_energy_and_motion": "O 82%, P 18%; shifts PO₄ groups"}, {"frequency_cm-1": 408, "symmetry": "Eg", "area_percent_of_strongest": 4, "kinetic_energy_and_motion": "O 94%; bends PO₄ groups"}, {"frequency_cm-1": 417, "symmetry": "Ag", "area_percent_of_strongest": 18, "kinetic_energy_and_motion": "O 97%; bends PO₄ groups"}, {"frequency_cm-1": 431, "symmetry": "Ag", "area_percent_of_strongest": 37, "kinetic_energy_and_motion": "O 96%; bends PO₄ groups"}, {"frequency_cm-1": 435, "symmetry": "Eg", "area_percent_of_strongest": 25, "kinetic_energy_and_motion": "O 98%; bends PO₄ groups"}, {"frequency_cm-1": 545, "symmetry": "Eg", "area_percent_of_strongest": 3, "kinetic_energy_and_motion": "O 61%, P 39%; bends PO₄ groups"}, {"frequency_cm-1": 564, "symmetry": "Ag", "area_percent_of_strongest": "<1", "kinetic_energy_and_motion": "O 62%, P 37%; bends PO₄ groups"}, {"frequency_cm-1": 584, "symmetry": "Ag", "area_percent_of_strongest": 2, "kinetic_energy_and_motion": "O 60%, P 32%; bends PO₄ groups"}, {"frequency_cm-1": 593, "symmetry": "Eg", "area_percent_of_strongest": 2, "kinetic_energy_and_motion": "O 63%, P 30%; bends PO₄ groups"}, {"frequency_cm-1": 634, "symmetry": "Eg", "area_percent_of_strongest": 9, "kinetic_energy_and_motion": "O 65%, P 32%; bends PO₄ groups"}, {"frequency_cm-1": 664, "symmetry": "Ag", "area_percent_of_strongest": 6, "kinetic_energy_and_motion": "O 70%, P 24%; bends PO₄ groups"}, {"frequency_cm-1": 975, "symmetry": "Eg", "area_percent_of_strongest": 83, "kinetic_energy_and_motion": "O 64%, P 35%; stretches P–O antisymmetrically"}, {"frequency_cm-1": 1012, "symmetry": "Eg", "area_percent_of_strongest": 100, "kinetic_energy_and_motion": "O 65%, P 35%; stretches P–O antisymmetrically"}, {"frequency_cm-1": 1017, "symmetry": "Ag", "area_percent_of_strongest": 19, "kinetic_energy_and_motion": "O 63%, P 37%; stretches P–O antisymmetrically"}, {"frequency_cm-1": 1054, "symmetry": "Eg", "area_percent_of_strongest": 97, "kinetic_energy_and_motion": "O 71%, P 29%; stretches P–O antisymmetrically"}, {"frequency_cm-1": 1061, "symmetry": "Ag", "area_percent_of_strongest": 7, "kinetic_energy_and_motion": "O 63%, P 36%; stretches P–O antisymmetrically"}, {"frequency_cm-1": 1070, "symmetry": "Eg", "area_percent_of_strongest": 98, "kinetic_energy_and_motion": "O 82%, P 17%; stretches P–O"}, {"frequency_cm-1": 1079, "symmetry": "Ag", "area_percent_of_strongest": 5, "kinetic_energy_and_motion": "O 93%; stretches P–O"}, {"frequency_cm-1": 1212, "symmetry": "Ag", "area_percent_of_strongest": 7, "kinetic_energy_and_motion": "O 67%, P 33%; stretches P–O antisymmetrically"}], "optical_modes_by_where_symmetry_allows_them": {"Raman": "17Ag + 17Eg", "infrared": "17Au + 17Eu"}, "mean_electronic_permittivity": 2.87}, "ground_state": {"method": "r²SCAN", "program": "dft", "energy_above_hull_meV_per_atom": 0, "magnetic_order": "none"}, "notes_on_the_results": {"notes": ["The line at 1070 cm⁻¹ is 98% as strong as the strongest, so a small error could make them change places.", "For the three strongest lines, the sites with at least 15% of the kinetic energy are: O1 (56%) and P (35%) in the Eg line at 1012 cm⁻¹; O4 (46%), O3 (23%) and P (17%) in the Eg line at 1070 cm⁻¹; O3 (42%), P (29%) and O4 (23%) in the Eg line at 1054 cm⁻¹. An element's sites are numbered in the structure's order.", "A separate calculation of its harmonic spectrum, by frozen waves, found no imaginary mode at its own wavevectors."]}, "run_times": {"this_property": ["r²SCAN DFPT Γ-point phonons, permittivity and Born charges with their ground state (35 atoms, 25 k-points, further k-points of its own for the field's response): 88 s on 16 vCPUs (AMD EPYC).", "r²SCAN DFPT Raman tensors and χ⁽²⁾ with their ground state (35 atoms, 2×2×2 k-mesh, further k-points of its own for the field's response): 61 s on 16 vCPUs (AMD EPYC).", "Together these used 40 vCPU-minutes."]}}